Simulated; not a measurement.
{"step": "cyclo[CH2CH2CH2CHCH]* → cyclo[CH2CH2CHCHCH]* + H*", "face": "IrSi(011)", "about": "Part of a network of reactions for the thermal atomic layer deposition of IrSi on itself. The slab was cut from the crystal at rev-vdW-DF2's lattice (a = 5.556, b = 3.295, c = 6.265 Å), and is 7.4 Å thick, with its lowest 50% of atoms held and Si outermost. In rev-vdW-DF2 it had the lowest surface energy, by only 1 to 3%, of 38 endings of 9 low-index faces that aren't polar, each in its smallest cell, at chemical potentials midway between those of the film's equilibria with its two neighbouring solids. In rev-vdW-DF2's tests of this slab with Cl, CO and an adatom, a finer k-mesh than the energies' moved an energy of adsorption by up to 0.03 eV (1.6%), and more held layers by 0.07 eV (4.1%), where the percentages are of those energies' mean size.", "method": "Plane-wave PAW DFT in our DFT code. rev-vdW-DF2 made the structures and vibrations, from starts that learned potentials proposed, and r²SCAN+rVV10, optB88-vdW and RPBE are single points on those structures. optB88-vdW is close kin to rev-vdW-DF2, so their agreement shows little, and RPBE has no dispersion, so it binds large fragments too weakly. A star marks what is adsorbed. Each fragment is alone in its cell on a clean face, where a film that grows is crowded and rough. Energies are electronic, with no zero-point energy unless they say so. The slab is Ir48Si48, with its lowest 48 atoms held, in a cell of 1.57 nm² by 25 Å, with a dipole correction. Its k-mesh is 2×2 shifted for structures and 2×2 shifted for energies, which are extrapolated from a Gaussian smearing of 0.2 eV. Each energy had a search for lower electronic states. rev-vdW-DF2's also tested for a magnet, and the other methods have spin only where it found one. Wavenumbers are with the slab held still, so by the reduced mass the stretch of a bond to one of its atoms is too low, by up to about half where that atom is much the lighter. Reactants and products are each at their lowest found, and apart, from runs that aren't among those timed here. Free molecules and solids were relaxed in rev-vdW-DF2 too, in cells and meshes of their own, and each method has one cutoff for them and the slab. Atoms count as bonded within 1.22 times the sum of their covalent radii plus 0.1 Å, and hollows of different stacking aren't told apart.", "search": "The learned potential PET-MAD began 18 scans and 40 guesses with the bonds half made, and refined the lowest, which it also tried at 24 other places. Another learned potential climbed from 32 copies of the lowest tops. DFT tried 4 of the lowest paths, and a lower one may exist. Moves between sites and conformers are taken to be faster than the step. One calculator jumped between all these structures, which is the likely cause of any warning on its trajectory's energy.", "known_errors": ["Against 15 barriers of small molecules on Ru, Rh, Ir and NiAl, derived from measurements (three are those of functionals that match molecular beams, one of them RPBE), the mean absolute error was 0.41 eV (46% of the mean size) in rev-vdW-DF2, 0.50 (55%) in r²SCAN+rVV10, 0.35 (39%) in optB88-vdW and 0.16 (18%) in RPBE. On average rev-vdW-DF2 put the 7 from the gas 0.56 eV (77%) too low, the 5 splittings on the surface 0.29 eV (31%) too low and the 3 recombinations 0.28 eV (22%) too high. In rev-vdW-DF2, 29 differences between them of over 0.2 eV (0.87 on average) were 58% off, and 86% had the right sign. So rev-vdW-DF2 missed our pass mark (0.2 eV and 25%, with differences under 50% off and 85% right in sign). RPBE met it. Trends between faces are barely tested. No measured case had a halogen, a precursor or a large ligand, or was on Mo or a silicide.", "A random 162 steps were searched again on PET-MAD alone, about three times as hard and from another seed. In rev-vdW-DF2 its top was over 0.1 eV lower (about 14% of a typical barrier) in 24, and that much higher in 11. Only 10 of the lower ones were converged saddles that lead to the products, and those were at most 0.5 eV lower.", "As a test of the program alone, VASP made r²SCAN+rVV10 single points on the same structures for 1099 steps of smaller fragments without spin. Its barriers differed from our DFT code's by a mean 0.004 eV (0.6% of their mean size), and by at most 0.03."], "outcome": "The top is a saddle that was converged on DFT's forces, with a negative curvature along its mode. DFT relaxations from its two sides gave the structures before and after it. Those could stop at 0.05 eV/Å, so either may be a shelf and no true minimum.", "top_above_the_reactants_eV": {"rev-vdW-DF2": 0.7, "r²SCAN+rVV10": 0.74, "optB88-vdW": 0.76, "RPBE": 0.81, "range": "0.11 eV, 15% of their mean size (0.06 eV without RPBE)"}, "top_above_the_free_molecule_eV": {"rev-vdW-DF2": -0.53, "r²SCAN+rVV10": -0.71, "optB88-vdW": -0.49, "RPBE": 0.55, "range": "1.26 eV, 221% of their mean size (0.22 eV without RPBE)", "signs": "differ, but only by RPBE's"}, "reaction_energy_eV": {"rev-vdW-DF2": -0.26, "r²SCAN+rVV10": -0.5, "optB88-vdW": -0.07, "RPBE": -0.03, "range": "0.47 eV, 219% of their mean size (0.43 eV without RPBE)", "signs": "too near zero to tell"}, "rates": {"about": "By transition-state theory, at kT/h over the highest in free energy of the top and the two sides, with no tunnelling, diffusion or count of equivalent paths. Where two fragments meet, a constant is per site, and is to be multiplied by both coverages. The adsorbate's atoms vibrate harmonically on a rigid slab, with imaginary modes and those under 50 cm⁻¹ raised to that, which understates the entropy of what is loosely bound.", "°C": [200, 300, 400], "forward": {"rev-vdW-DF2_zero_point_change_to_the_top_eV": -0.17, "rev-vdW-DF2_prefactor_over_the_top_at_300_°C_per_s": "1.5e+13", "log10_rate_constant_per_s": {"rev-vdW-DF2": [7.4, 8.5, 9.3], "r²SCAN+rVV10": [7.0, 8.1, 8.9], "optB88-vdW": [6.7, 7.9, 8.8], "RPBE": [6.3, 7.6, 8.5], "range": [1.1, 0.9, 0.8], "range_without_RPBE": [0.7, 0.6, 0.5]}}, "backward": {"rev-vdW-DF2_zero_point_change_to_the_top_eV": -0.04, "rev-vdW-DF2_prefactor_over_the_top_at_300_°C_per_s": "3.8e+13", "log10_rate_constant_per_s": {"rev-vdW-DF2": [3.7, 5.5, 6.8], "r²SCAN+rVV10": [0.7, 3.0, 4.6], "optB88-vdW": [5.1, 6.6, 7.7], "RPBE": [5.1, 6.6, 7.7], "range": [4.4, 3.6, 3.1], "range_without_RPBE": [4.4, 3.6, 3.1]}}, "from_the_gas": {"about": "Of an ideal gas that is trapped at every collision, and then either leaves or takes this step, on 15 sites a nm².", "collisions_per_site_and_s_at_10_Pa": [9800.0, 8900.0, 8200.0], "log10_chance_per_collision": {"rev-vdW-DF2": [0.0, -0.1, -0.4], "r²SCAN+rVV10": [0.0, 0.0, 0.0], "optB88-vdW": [0.0, -0.2, -0.6], "RPBE": [-9.9, -9.0, -8.3], "range": [9.9, 9.0, 8.3], "range_without_RPBE": [0.0, 0.2, 0.6]}}}, "in_rev-vdW-DF2": {"apart": {"cyclo[CH2CH2CH2CHCH]*": "C to 1 Si (×2)", "cyclo[CH2CH2CHCHCH]*": "C to 1 Ir; C to 1 Si (×2)", "H*": "H to 1 Ir"}, "along_the_path": {"before": {"eV_against_the_top_on_the_structures_mesh": -0.25, "parting_C5–H7_Å": 1.11, "bonded": "no bond to the slab"}, "top": {"eV_against_the_top_on_the_structures_mesh": 0.0, "parting_C5–H7_Å": 1.31, "bonded": "C to 1 Si; H to 1 Ir"}, "after": {"eV_against_the_top_on_the_structures_mesh": -0.53, "parting_C5–H7_Å": 2.51, "bonded": "C to 1 Si; H to 1 Ir"}}, "at_the_top": {"bonds_to_the_slab_Å": {"C1–Si(s)": [2.07], "H7–Ir(s)": [1.92]}, "own_bonds_Å": {"C1–C3": 1.43, "C3–C5": 1.42, "C5–H7": 1.31, "C5–C8": 1.53, "C1–C11": 1.54, "C8–C11": 1.55}, "bader_charge_e": -0.2, "bader_charges_e": {"C1": -0.42, "C3": -0.03, "C5": -0.06, "C8": 0.04, "C11": 0.04}, "work_function_eV": {"clean": 4.95, "with_it": 4.4}, "d_band_centre_of_the_bonded_atoms_when_clean_eV": -2.08, "largest_move_of_a_slab_atom_Å": 0.2, "wavenumbers_cm-1": "421i 63 96 111 203 211 256 389 479 687 733 770 836 862 877 939 948 991 1006 1038 1048 1102 1139 1193 1205 1223 1257 1268 1358 1411 1436 1454 2838 2917 2965 2983 3031 3054 3084", "structure_Å": "C1 0.00 0.00 2.24; H2 -0.36 -1.01 2.46; C3 -0.89 1.10 2.41; H4 -1.97 1.05 2.26; C5 -0.14 2.31 2.42; H6 -0.62 3.26 2.68; H7 0.02 2.44 1.12; C8 1.25 1.98 2.94; H9 2.04 2.50 2.36; H10 1.37 2.32 3.98; C11 1.36 0.43 2.83; H12 1.50 -0.04 3.81; H13 2.21 0.12 2.20; Si(s) 0.13 -0.09 0.17; Ir(s) 0.42 2.20 -0.74"}}, "notes": ["No barrier was sought between the gas and its adsorbed state."], "run_times": ["a search for a fragment's poses with the learned potential PET-MAD (109 atoms): 766 s on 16 vCPUs (Intel Xeon).", "a search for a step's saddles with the learned potential PET-MAD (109 atoms): 1,203 s on 16 vCPUs (Intel Xeon).", "rev-vdW-DF2 search for a saddle and its ends in our DFT code, with the learned potential PET-MAD choosing the steps, 2 runs (109 atoms): 541 to 1,351 s each on 16 vCPUs (AMD EPYC, Intel Xeon).", "rev-vdW-DF2 relaxation of a slab in our DFT code (96 atoms): 55 s on 16 vCPUs (AMD EPYC).", "rev-vdW-DF2 single point on a slab in our DFT code, with a search for lower electronic states, 3 runs (96 to 109 atoms): 29 to 1,150 s each on 16 vCPUs (AMD EPYC, Intel Xeon).", "r²SCAN+rVV10 single point on a slab in our DFT code, with a search for lower electronic states, 2 runs (96 to 109 atoms): 116 to 187 s each on 16 vCPUs (AMD EPYC).", "optB88-vdW single point on a slab in our DFT code, with a search for lower electronic states, 2 runs (96 to 109 atoms): 31 to 60 s each on 16 vCPUs (AMD EPYC).", "RPBE single point on a slab in our DFT code, with a search for lower electronic states, 2 runs (96 to 109 atoms): 21 to 39 s each on 16 vCPUs (AMD EPYC).", "searches for saddles and their ends with a learned potential, and not DFT (109 atoms): 6 s on one shared H100.", "rev-vdW-DF2 force constants of an adsorbate by finite differences in our DFT code, 3 runs (109 atoms): 550 to 1,265 s each on 16 vCPUs (AMD EPYC, Intel Xeon)."]}